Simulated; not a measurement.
{"formula": "Na6(PO4)2·H2O", "space_group": "C2/c", "property": "surface energy and band edges", "of": {"face": "(1 1 0)", "termination": "H (out of PH), with H at 0.78 Å, 2 O at 0.91 Å, 2 Na at 1.54 Å, 2 O at 1.74 Å, Na at 1.95 Å, P (out of PH) at 2.17 Å and Na at 2.45 Å beneath it as cut"}, "method": {"name": "r²SCAN on a slab", "program": "dft"}, "notes": ["The cut isn't flat, but goes round some atoms.", "The slab is bare and stoichiometric. A learned potential (PET-OMat) chose its cut and starting positions, from which r²SCAN relaxed it.", "The remaining notes are on the crystal's structure and ground state.", "The gap in r²SCAN is typically 20 to 30% too narrow, by our tests."], "caution": "Some of these results are doubtful; see the notes after them.", "values": {"surface_energy_J_per_m2": null, "ionisation_energy_eV": null, "electron_affinity_eV": null}, "structure": {"cell": {"a": 9.546, "b": 5.397, "c": 16.839, "beta": 102.96}, "sites": [["Na", "8f", -0.0008, 0.0951, 0.0984], ["Na", "8f", 0.1485, 0.3311, 0.7845], ["Na", "8f", 0.1839, 0.4731, 0.9519], ["H", "8f", 0.0834, 0.1522, 0.2718], ["P", "8f", 0.1576, 0.3868, 0.6131], ["O", "4e", 0, 0.0434, 0.25], ["O", "8f", 0.0314, 0.4774, 0.6488], ["O", "8f", 0.1014, 0.2332, 0.5349], ["O", "8f", 0.245, 0.3883, 0.0936], ["O", "8f", 0.2427, 0.2825, 0.3241]], "relaxed_in": "r²SCAN", "starting_structure": "a measured one from the Crystallography Open Database", "slab": {"atoms": 114, "thickness_A": 14.0, "surface_cell": {"a": 5.48, "b": 16.66, "gamma": 82.4}}}, "ground_state": {"method": "r²SCAN", "program": "dft", "energy_above_hull_meV_per_atom": 0, "magnetic_order": "none"}, "notes_on_the_results": {"notes": ["More than 3.5 Å below the face, neighbouring atoms move 0.5 Å against each other as the slab relaxes, so it may no longer be a piece of this crystal. So its figures are unreliable, and none is given as a value.", "The cut breaks 26.5 Na–O (2.25 to 3.03 Å) bonds per nm², besides 2.2 Na–O (3.07 Å) contacts and 2.2 H···O (1.73 Å) hydrogen bonds, for the two new faces together."], "on_the_method": {"known_error": "None applies, since it gives no value."}}, "run_times": {"this_property": ["The learned potential PET-OMat, first guess at the structure, which DFT may not use (38 atoms): 13 s on 4 vCPUs (AMD EPYC).", "The learned potential PET-OMat, screening and relaxations of candidate slabs, 4 runs: from 2.6 min (at most 128 atoms, 1 face) to 20 min (at most 128 atoms, 14 faces) on 16 vCPUs, summing to 35 min.", "r²SCAN relaxation in a fixed cell, 7 runs (cell with vacuum): from 14 s (38 atoms, 9 k-points, 6 steps) to 1.8 min (190 atoms, 3 k-points, 8 steps) on 16 vCPUs, summing to 5.4 min.", "r²SCAN single point, 11 runs: from 6 s (38 atoms, 16 k-points, cell with vacuum) to 2.8 min (190 atoms, 8 k-points, cell with vacuum) on 16 vCPUs, summing to 7.7 min.", "r²SCAN single point, 2 runs (38 atoms): 14 s (9 k-points, cell with vacuum) and 41 s (28 k-points) on 4 vCPUs (Intel Xeon).", "r²SCAN single point with band energies, 3 runs (cell with vacuum): from 78 s (76 atoms, 16 k-points, bands at 38 k-points) to 5.0 min (190 atoms, 8 k-points, bands at 22 k-points) on 16 vCPUs, summing to 8.5 min.", "r²SCAN single point with band energies, 2 runs (38 atoms, bands at 1 k-point): 12 s (15 k-points) and 22 s (16 k-points) on 4 vCPUs (Intel Xeon).", "HSE06 single point with band energies (38 atoms, 15 k-points, bands at 2 k-points): 23 s on 16 vCPUs (AMD EPYC).", "HSE06 single point, 3 runs (cell with vacuum): from 54 s (38 atoms, 9 k-points) to 4.2 min (114 atoms, 3 k-points) on 16 vCPUs, summing to 6.5 min.", "Together these used 17 vCPU-hours.", "These runs were for 4 cuts of its faces together."]}}